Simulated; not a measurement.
{"formula": "Na2BeBr4", "space_group": "Pnma", "property": "electric field gradients and quadrupole couplings", "method": {"name": "r²SCAN+rVV10", "program": "dft", "known_error": "In our tests on 74 crystals, 83 quadrupole couplings of various elements lay typically 10% from the measured ones, and within 25% four times in five, though small ones can be far off."}, "notes": ["The gradients are for atoms at rest. Vzz is the tensor's principal value of largest size. A coupling is the size of eQVzz/h, for the isotope's tabulated quadrupole moment Q (Stone, IAEA, INDC(NDS)-0833, 2021). A site's number counts its element's sites in the structure's order.", "The remaining notes are on the crystal's structure and ground state.", "The gap of a halide in r²SCAN+rVV10 is typically 25 to 35% too narrow, by our tests."], "values": {"sites": {"Na1": {"Vzz_1e21_V_per_m2": -0.43, "asymmetry": 0.61, "isotope": "23Na", "quadrupole_coupling_size_MHz": 1.09, "highest_NQR_line_MHz": 0.579}, "Na2": {"Vzz_1e21_V_per_m2": 0.27, "asymmetry": 0.16, "isotope": "23Na", "quadrupole_coupling_size_MHz": 0.692, "highest_NQR_line_MHz": 0.347}, "Be": {"Vzz_1e21_V_per_m2": -0.042, "asymmetry": 0.25, "isotope": "9Be", "quadrupole_coupling_size_MHz": 0.054, "highest_NQR_line_MHz": 0.027}, "Br1": {"Vzz_1e21_V_per_m2": 18.0, "asymmetry": 0.24, "Vzz_axis": "towards a neighbouring Be", "isotope": "79Br", "quadrupole_coupling_size_MHz": 134, "highest_NQR_line_MHz": 67.9}, "Br2": {"Vzz_1e21_V_per_m2": 20.3, "asymmetry": 0.11, "Vzz_axis": "along c (towards a neighbouring Be)", "isotope": "79Br", "quadrupole_coupling_size_MHz": 151, "highest_NQR_line_MHz": 75.8}, "Br3": {"Vzz_1e21_V_per_m2": 18.6, "asymmetry": 0.1, "Vzz_axis": "towards a neighbouring Be", "isotope": "79Br", "quadrupole_coupling_size_MHz": 139, "highest_NQR_line_MHz": 69.4}}}, "structure": {"cell": {"a": 13.906, "b": 8.428, "c": 6.464}, "sites": [["Na", "4a", 0, 0, 0], ["Na", "4c", 0.2297, 0.25, 0.4781], ["Be", "4c", 0.4089, 0.25, 0.8982], ["Br", "4c", 0.0572, 0.25, 0.7253], ["Br", "4c", 0.4095, 0.25, 0.2346], ["Br", "8d", 0.166, 0.5408, 0.2701]], "relaxed_in": "r²SCAN+rVV10", "starting_structure": "a guess, made by putting other elements into another crystal's structure, and relaxing or resizing it with learned potentials"}, "ground_state": {"method": "r²SCAN+rVV10", "program": "dft", "energy_above_hull_meV_per_atom": 0, "magnetic_order": "none"}, "notes_on_the_results": {"notes": ["By Löwdin's projections, Br1's p orbital along the axis of Vzz holds 1.68 electrons, and the two across it 1.90 each on average; Br2's p orbital along the axis of Vzz holds 1.67 electrons, and the two across it 1.90 each on average; Br3's p orbital along the axis of Vzz holds 1.68 electrons, and the two across it 1.91 each on average. These counts move charge from anions to cations, so they compare only between sites with like neighbours, and to about 0.03 electron. In our tests such counts followed large changes of a gradient, but not always those of about 10%."]}, "run_times": {"this_property": ["r²SCAN+rVV10 single point with electric field gradients (28 atoms, 48 k-points): 15 s on 16 vCPUs (Intel Xeon).", "r²SCAN+rVV10 single point (28 atoms, 48 k-points): 13 s on 16 vCPUs (AMD EPYC).", "Together these used 7.5 vCPU-minutes."]}}